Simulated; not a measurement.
{"formula": "SrTiO3", "space_group": "I4/mcm", "property": "pair of antisites", "of": {"defect": "Sr and Ti on each other's sites", "charge": 0}, "method": {"name": "r²SCAN supercell, relaxed in a fixed cell", "program": "dft", "known_error": "It wasn't checked against measurement; in our tests larger cells changed it by up to 0.52 eV, and may change it by more where the two atoms aren't neighbours or leave their sites."}, "notes": ["Only the neutral defect was calculated, though in a crystal with a gap a charged one may cost less.", "The remaining notes are on the crystal's structure and ground state.", "The gap in r²SCAN is typically 20 to 30% too narrow, by our tests."], "caution": "Some of these results are doubtful; see the notes after them.", "values": {"energy_to_exchange_two_nearby_atoms_eV": null}, "structure": {"cell": {"a": 5.518, "c": 7.827}, "sites": [["Sr", "4b", 0, 0.5, 0.25], ["Ti", "4c", 0, 0, 0], ["O", "4a", 0, 0, 0.25], ["O", "8h", 0.2333, 0.7333, 0]], "relaxed_in": "r²SCAN", "starting_structure": "a calculated one from the Materials Project"}, "ground_state": {"method": "r²SCAN", "program": "dft", "energy_above_hull_meV_per_atom": 0, "magnetic_order": "none"}, "notes_on_the_results": {"notes": ["Its energy isn't settled. One Sr lies 6.5 Å away, about as far as the supercell reaches, yet its bond to one O, which is 4.4 Å from the defect, goes from 2.86 to 3.15 Å. So the distortion may be that of the defect and its copies together, and a lone one's may differ. In a supercell of 80 atoms that repeats every 11.0 Å, the calculation gave 6.03 eV for the exchange of Sr–Ti (3.38 Å). A lone swap's energy in this crystal may be very different, so nothing here counts as a value. A learned potential (PET-OMat) gave DFT its first guess."]}, "run_times": {"this_property": ["The learned potential PET-OMat, relaxations of a supercell with an antisite pair (80 atoms, 1 defect position): 67 s on 16 vCPUs (AMD EPYC).", "r²SCAN relaxation in a fixed cell, 3 runs (80 atoms, 2×2×2 k-mesh): from 40 s (7 steps) to 1.8 min (11 steps) on 16 vCPUs (Intel Xeon), summing to 3.8 min.", "r²SCAN single point, 6 runs (80 atoms): from 33 s to 60 s (both of those: 2×2×2 k-mesh, spin-polarised) on 16 vCPUs (Intel Xeon), summing to 4.6 min.", "r²SCAN single point, 2 runs (10 atoms): 4 s (4×4×4 k-mesh) and 5 s (128 k-points) on 4 vCPUs (Intel Xeon).", "Together these used 2.6 vCPU-hours.", "Its runs, timed or not, include those on the perfect crystal."]}}